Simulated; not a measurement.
{"formula": "BaSrCu2S2F2", "space_group": "P4mm", "property": "surface energy and band edges", "of": {"face": "(1 0 1)", "terminations": ["Ba, with Cu at 0.61 Å beneath it as cut", "Sr, with F at 0.58 Å beneath it as cut"]}, "method": {"name": "r²SCAN on a slab, with HSE06 for the band edges that are marked so", "program": "dft", "known_error": "We haven't tested such a face's values against measurement."}, "notes": ["The slab's two sides differ, so its energy and stress are their means, and any pair of numbers is in the order of the terminations.", "The slab is bare and stoichiometric. A learned potential (PET-OMat) chose its cut and starting positions, from which r²SCAN relaxed it, with its middle held. A reconstruction may have been missed.", "The remaining notes are on the crystal's structure and ground state.", "r²SCAN puts Cu's and Ag's filled d levels too high, so such a compound's gap is typically 0.6 to 1.1 eV too narrow, and can close."], "caution": "Some of these results are doubtful; see the notes after them.", "structure": {"cell": {"a": 4.012, "c": 8.879}, "sites": [["Ba", "1a", 0, 0, 0], ["Sr", "1b", 0.5, 0.5, 0.3485], ["Cu", "2c", 0.5, 0, 0.6664], ["S", "1a", 0, 0, 0.5169], ["S", "1b", 0.5, 0.5, 0.8195], ["F", "2c", 0.5, 0, 0.1887]], "relaxed_in": "r²SCAN", "starting_structure": "a calculated one from the Open Quantum Materials Database", "slab": {"atoms": 40, "thickness_A": 18.3, "surface_cell": {"a": 4.01, "b": 9.74, "gamma": 90.0}}}, "values": {"mean_surface_energy_J_per_m2": 0.67, "ionisation_energy_eV": null, "electron_affinity_eV": null, "mean_tensile_surface_stress_averaged_over_directions_N_per_m": 0.2, "outer_atoms_move_out_from_slab_middle_A": [{"Ba": -0.03}, {"Sr": 0.01}]}, "ground_state": {"method": "r²SCAN", "program": "dft", "energy_above_hull_meV_per_atom": 8, "magnetic_order": "none"}, "notes_on_the_results": {"notes": ["Those differ slightly, which adds to the error of any difference between the runs, and can by itself fail a check.", "Once relaxed, the slab seems to have an electric field inside, which tilts its levels from one face to the other. So its levels are unreliable, and aren't given as values.", "Relaxing moves F atoms by up to 1.4 Å, so the values are of a face that has rearranged, and may no longer end as it was cut.", "The cut breaks 5.1 Ba–S (3.26 Å), 5.1 Cu–S (2.41 to 2.42 Å), 5.1 Sr–S (3.21 Å), 2.6 Ba–F (2.61 Å) and 2.6 Sr–F (2.46 Å) bonds per nm², besides 5.1 Cu–Cu (2.84 Å) contacts, for the two new faces together.", "Another cut of this face, which the learned potential puts about as low or lower, wasn't calculated to the end or failed a check."]}, "run_times": {"this_property": ["The learned potential PET-OMat, first guess at the structure, which DFT may not use (8 atoms): 7 s on 4 vCPUs (AMD EPYC).", "The learned potential PET-OMat, screening and relaxations of candidate slabs, 4 runs (at most 128 atoms): from 30 s (1 face) to 3.3 min (13 faces) on 16 vCPUs, summing to 5.3 min.", "r²SCAN single point, 10 runs: from 21 s (40 atoms, 15 k-points, cell with vacuum) to 11 min (96 atoms, 35 k-points, cell with vacuum) on 16 vCPUs (Intel Xeon), summing to 18 min.", "r²SCAN single point, 10 runs: from 13 s (8 atoms, 90 k-points) to 2.2 min (8 atoms, 1,512 k-points) on 4 vCPUs (Intel Xeon), summing to 6.2 min.", "r²SCAN relaxation in a fixed cell, 4 runs (cell with vacuum): from 21 s (24 atoms, 8 k-points, 5 steps) to 59 s (40 atoms, 18 k-points, 8 steps) on 16 vCPUs (Intel Xeon), summing to 2.6 min.", "r²SCAN single point with band energies, 2 runs (40 atoms, cell with vacuum): 53 s (21 k-points, bands at 21 k-points) and 86 s (15 k-points, bands at 26 k-points) on 16 vCPUs (Intel Xeon).", "r²SCAN single point with band energies, 2 runs (8 atoms, bands at 1 k-point): 10 s (75 k-points) and 12 s (64 k-points) on 4 vCPUs (Intel Xeon).", "HSE06 single point, 3 runs: from 14 s (8 atoms, 64 k-points) to 2.3 min (24 atoms, 8 k-points, cell with vacuum) on 16 vCPUs, summing to 3.3 min.", "r²SCAN single point, 6 runs (cell with vacuum): from 49 s (40 atoms, 15 k-points) to 7.8 min (48 atoms, 100 k-points) on 16 vCPUs (Intel Xeon), summing to 21 min.", "r²SCAN relaxation in a fixed cell, 3 runs (cell with vacuum): from 99 s (32 atoms, 9 k-points, 6 steps) to 12 min (48 atoms, 49 k-points, 6 steps) on 16 vCPUs (Intel Xeon), summing to 17 min.", "Together these used 19 vCPU-hours.", "These runs were for 6 cuts of its faces together."]}}